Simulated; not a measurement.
{"series": "Responses to fields and strains: Fluorite oxides with 4 Sc on cation sites and 4 Ta on cation sites, in a cell of 32 formula units, stress-free", "what_changes": "the host", "about": "These values are gathered from the members' own records, and the series may have further members that aren't given here. A pair of members is compared in the methods that have both. The methods disagree on it if two put it in opposite orders, each by more than any stated margin, and it's otherwise too close to tell if one is within that margin. Signs are counted likewise. A percentage is null where the mean size is within the margin. Agreement between methods doesn't show that they're right.", "quantities": [{"quantity": "the polar phase's mean static permittivity", "methods_and_checks": ["DFT, for one domain at 0 K, from structures that the learned potential PET-MAD proposed. Each functional has its own relaxations. Against measurements, the static permittivity of stress-free cells in r²SCAN+rVV10 had errors of −31 to +145% (8 values) in HfO2 and its alloys and −11 to +27% (6 values) in ZrO2 and its alloys."], "members": [{"member": "Hf0.5Zr0.5O2", "r²SCAN+rVV10": 23.6, "r²SCAN": 24.5, "PBEsol": 25.1, "LDA": 23.4, "HSE06": 23.5}, {"member": "HfO2", "r²SCAN+rVV10": 22.1, "r²SCAN": 22.9, "PBEsol": 23.5, "LDA": 22.1, "HSE06": 22.1}, {"member": "ZrO2", "r²SCAN+rVV10": 25.3, "r²SCAN": 26.3, "PBEsol": 26.8, "LDA": 24.8, "HSE06": 25.2}], "agreement": {"margin": 0.2, "all methods": {"on_each_member's_sign": {"agree": 3, "disagree": 0}, "on_each_pair's_order": {"agree": 3, "disagree": 0}}, "r²SCAN against r²SCAN+rVV10": {"on_each_member's_sign": {"agree": 3, "disagree": 0}, "on_each_pair's_order": {"agree": 3, "disagree": 0}, "mean_difference": 0.9, "mean_absolute_difference_as_percent_of_the_mean_size": 3.8, "mean_absolute_difference_in_changes_between_members_as_percent_of_their_mean_size": 6.3}, "PBEsol against r²SCAN+rVV10": {"on_each_member's_sign": {"agree": 3, "disagree": 0}, "on_each_pair's_order": {"agree": 3, "disagree": 0}, "mean_difference": 1.47, "mean_absolute_difference_as_percent_of_the_mean_size": 6.2, "mean_absolute_difference_in_changes_between_members_as_percent_of_their_mean_size": 3.1}, "LDA against r²SCAN+rVV10": {"on_each_member's_sign": {"agree": 3, "disagree": 0}, "on_each_pair's_order": {"agree": 3, "disagree": 0}, "mean_difference": -0.233, "mean_absolute_difference_as_percent_of_the_mean_size": 1.0, "mean_absolute_difference_in_changes_between_members_as_percent_of_their_mean_size": 15.6}, "HSE06 against r²SCAN+rVV10": {"on_each_member's_sign": {"agree": 3, "disagree": 0}, "on_each_pair's_order": {"agree": 3, "disagree": 0}, "mean_difference": -0.0667, "mean_absolute_difference_as_percent_of_the_mean_size": 0.3, "mean_absolute_difference_in_changes_between_members_as_percent_of_their_mean_size": 3.1}}}, {"quantity": "the polar phase's e33, in C/m²", "methods_and_checks": ["DFT, for one domain at 0 K, from structures that the learned potential PET-MAD proposed. Each functional has its own relaxations. Signs are for an axis along the polarisation, as counted from the fluorite structure. This quantity wasn't checked against measurements in HfO2 or ZrO2."], "members": [{"member": "Hf0.5Zr0.5O2", "r²SCAN+rVV10": -1.52, "r²SCAN": -1.43, "PBEsol": -1.44, "LDA": -1.58, "HSE06": -1.44}, {"member": "HfO2", "r²SCAN+rVV10": -1.39, "r²SCAN": -1.31, "PBEsol": -1.33, "LDA": -1.45, "HSE06": -1.36}, {"member": "ZrO2", "r²SCAN+rVV10": -1.65, "r²SCAN": -1.55, "PBEsol": -1.54, "LDA": -1.71, "HSE06": -1.51}], "agreement": {"margin": 0.015, "all methods": {"on_each_member's_sign": {"agree": 3, "disagree": 0}, "on_each_pair's_order": {"agree": 3, "disagree": 0}}, "r²SCAN against r²SCAN+rVV10": {"on_each_member's_sign": {"agree": 3, "disagree": 0}, "on_each_pair's_order": {"agree": 3, "disagree": 0}, "mean_difference": 0.09, "mean_absolute_difference_as_percent_of_the_mean_size": 5.9, "mean_absolute_difference_in_changes_between_members_as_percent_of_their_mean_size": 7.7}, "PBEsol against r²SCAN+rVV10": {"on_each_member's_sign": {"agree": 3, "disagree": 0}, "on_each_pair's_order": {"agree": 3, "disagree": 0}, "mean_difference": 0.0833, "mean_absolute_difference_as_percent_of_the_mean_size": 5.5, "mean_absolute_difference_in_changes_between_members_as_percent_of_their_mean_size": 19.2}, "LDA against r²SCAN+rVV10": {"on_each_member's_sign": {"agree": 3, "disagree": 0}, "on_each_pair's_order": {"agree": 3, "disagree": 0}, "mean_difference": -0.06, "mean_absolute_difference_as_percent_of_the_mean_size": 3.9, "mean_absolute_difference_in_changes_between_members_as_percent_of_their_mean_size": 0.0}, "HSE06 against r²SCAN+rVV10": {"on_each_member's_sign": {"agree": 3, "disagree": 0}, "on_each_pair's_order": {"agree": 3, "disagree": 0}, "mean_difference": 0.0833, "mean_absolute_difference_as_percent_of_the_mean_size": 5.5, "mean_absolute_difference_in_changes_between_members_as_percent_of_their_mean_size": 42.3}}}, {"quantity": "the polar phase's d33 with its plane clamped, in pm/V", "methods_and_checks": ["DFT, for one domain at 0 K, from structures that the learned potential PET-MAD proposed. Each functional has its own relaxations. Signs are for an axis along the polarisation, as counted from the fluorite structure. This quantity wasn't checked against measurements in HfO2 or ZrO2."], "members": [{"member": "Hf0.5Zr0.5O2", "r²SCAN+rVV10": -3.96, "r²SCAN": -3.73, "PBEsol": -3.9, "LDA": -4.14, "HSE06": -3.65}, {"member": "HfO2", "r²SCAN+rVV10": -3.5, "r²SCAN": -3.3, "PBEsol": -3.51, "LDA": -3.66, "HSE06": -3.38}, {"member": "ZrO2", "r²SCAN+rVV10": -4.46, "r²SCAN": -4.17, "PBEsol": -4.3, "LDA": -4.64, "HSE06": -3.92}], "agreement": {"margin": 0.05, "all methods": {"on_each_member's_sign": {"agree": 3, "disagree": 0}, "on_each_pair's_order": {"agree": 3, "disagree": 0}}, "r²SCAN against r²SCAN+rVV10": {"on_each_member's_sign": {"agree": 3, "disagree": 0}, "on_each_pair's_order": {"agree": 3, "disagree": 0}, "mean_difference": 0.24, "mean_absolute_difference_as_percent_of_the_mean_size": 6.0, "mean_absolute_difference_in_changes_between_members_as_percent_of_their_mean_size": 9.4}, "PBEsol against r²SCAN+rVV10": {"on_each_member's_sign": {"agree": 3, "disagree": 0}, "on_each_pair's_order": {"agree": 3, "disagree": 0}, "mean_difference": 0.07, "mean_absolute_difference_as_percent_of_the_mean_size": 1.9, "mean_absolute_difference_in_changes_between_members_as_percent_of_their_mean_size": 17.7}, "LDA against r²SCAN+rVV10": {"on_each_member's_sign": {"agree": 3, "disagree": 0}, "on_each_pair's_order": {"agree": 3, "disagree": 0}, "mean_difference": -0.173, "mean_absolute_difference_as_percent_of_the_mean_size": 4.4, "mean_absolute_difference_in_changes_between_members_as_percent_of_their_mean_size": 2.1}, "HSE06 against r²SCAN+rVV10": {"on_each_member's_sign": {"agree": 3, "disagree": 0}, "on_each_pair's_order": {"agree": 3, "disagree": 0}, "mean_difference": 0.323, "mean_absolute_difference_as_percent_of_the_mean_size": 8.1, "mean_absolute_difference_in_changes_between_members_as_percent_of_their_mean_size": 43.7}}}, {"quantity": "the tetragonal phase's mean static permittivity", "methods_and_checks": ["DFT, for one domain at 0 K, from structures that the learned potential PET-MAD proposed. Each functional has its own relaxations. Against measurements, the static permittivity of stress-free cells in r²SCAN+rVV10 had errors of −31 to +145% (8 values) in HfO2 and its alloys and −11 to +27% (6 values) in ZrO2 and its alloys."], "members": [{"member": "Hf0.5Zr0.5O2", "note": "In r²SCAN, PBEsol and HSE06 the tetragonal cell has distorted with the cell's own period, and only 50 to 79% of the Hf and Zr that could have eight bonds keep them. That can halve its permittivity. The other methods are in a less distorted form.", "r²SCAN+rVV10": 53.6, "r²SCAN": 51.4, "PBEsol": 51.4, "LDA": 51.3, "HSE06": 40.9}, {"member": "HfO2", "note": "In every method the tetragonal cell has distorted with the cell's own period, and only 50 to 54% of the Hf and Zr that could have eight bonds keep them. That can halve its permittivity.", "r²SCAN+rVV10": 37.1, "r²SCAN": 37.5, "PBEsol": 37.1, "LDA": 36.9, "HSE06": 34.4}, {"member": "ZrO2", "note": "In r²SCAN and HSE06 the tetragonal cell has distorted with the cell's own period, and only 62% of the Hf and Zr that could have eight bonds keep them. That can halve its permittivity. The other methods are in a less distorted form.", "r²SCAN+rVV10": 50.4, "r²SCAN": 51.3, "PBEsol": 56.7, "LDA": 47.3, "HSE06": 47.4}], "agreement": {"margin": 0.5, "all methods": {"on_each_member's_sign": {"agree": 3, "disagree": 0}, "on_each_pair's_order": {"agree": 2, "disagree": 1}}, "r²SCAN against r²SCAN+rVV10": {"on_each_member's_sign": {"agree": 3, "disagree": 0}, "on_each_pair's_order": {"agree": 2, "disagree": 0, "too_close_to_tell": 1}, "mean_difference": -0.3, "mean_absolute_difference_as_percent_of_the_mean_size": 2.5, "mean_absolute_difference_in_changes_between_members_as_percent_of_their_mean_size": 18.8}, "PBEsol against r²SCAN+rVV10": {"on_each_member's_sign": {"agree": 3, "disagree": 0}, "on_each_pair's_order": {"agree": 2, "disagree": 1}, "mean_difference": 1.37, "mean_absolute_difference_as_percent_of_the_mean_size": 6.0, "mean_absolute_difference_in_changes_between_members_as_percent_of_their_mean_size": 51.5}, "LDA against r²SCAN+rVV10": {"on_each_member's_sign": {"agree": 3, "disagree": 0}, "on_each_pair's_order": {"agree": 3, "disagree": 0}, "mean_difference": -1.87, "mean_absolute_difference_as_percent_of_the_mean_size": 4.0, "mean_absolute_difference_in_changes_between_members_as_percent_of_their_mean_size": 17.6}, "HSE06 against r²SCAN+rVV10": {"on_each_member's_sign": {"agree": 3, "disagree": 0}, "on_each_pair's_order": {"agree": 2, "disagree": 1}, "mean_difference": -6.13, "mean_absolute_difference_as_percent_of_the_mean_size": 13.0, "mean_absolute_difference_in_changes_between_members_as_percent_of_their_mean_size": 60.6}}}, {"quantity": "the monoclinic phase's mean static permittivity", "methods_and_checks": ["DFT, for one domain at 0 K, from structures that the learned potential PET-MAD proposed. Each functional has its own relaxations. Against measurements, the static permittivity of stress-free cells in r²SCAN+rVV10 had errors of −31 to +145% (8 values) in HfO2 and its alloys and −11 to +27% (6 values) in ZrO2 and its alloys."], "members": [{"member": "Hf0.5Zr0.5O2", "r²SCAN+rVV10": 19.2, "r²SCAN": 19.6, "PBEsol": 20.2, "LDA": 19.2, "HSE06": 18.8}, {"member": "HfO2", "r²SCAN+rVV10": 18.3, "r²SCAN": 18.6, "PBEsol": 19.3, "LDA": 18.4, "HSE06": 17.9}, {"member": "ZrO2", "r²SCAN+rVV10": 20.2, "r²SCAN": 20.6, "PBEsol": 21.1, "LDA": 20.0, "HSE06": 19.7}], "agreement": {"margin": 0.2, "all methods": {"on_each_member's_sign": {"agree": 3, "disagree": 0}, "on_each_pair's_order": {"agree": 3, "disagree": 0}}, "r²SCAN against r²SCAN+rVV10": {"on_each_member's_sign": {"agree": 3, "disagree": 0}, "on_each_pair's_order": {"agree": 3, "disagree": 0}, "mean_difference": 0.367, "mean_absolute_difference_as_percent_of_the_mean_size": 1.9, "mean_absolute_difference_in_changes_between_members_as_percent_of_their_mean_size": 5.3}, "PBEsol against r²SCAN+rVV10": {"on_each_member's_sign": {"agree": 3, "disagree": 0}, "on_each_pair's_order": {"agree": 3, "disagree": 0}, "mean_difference": 0.967, "mean_absolute_difference_as_percent_of_the_mean_size": 5.0, "mean_absolute_difference_in_changes_between_members_as_percent_of_their_mean_size": 5.3}, "LDA against r²SCAN+rVV10": {"on_each_member's_sign": {"agree": 3, "disagree": 0}, "on_each_pair's_order": {"agree": 3, "disagree": 0}, "mean_difference": -0.0333, "mean_absolute_difference_as_percent_of_the_mean_size": 0.5, "mean_absolute_difference_in_changes_between_members_as_percent_of_their_mean_size": 15.8}, "HSE06 against r²SCAN+rVV10": {"on_each_member's_sign": {"agree": 3, "disagree": 0}, "on_each_pair's_order": {"agree": 3, "disagree": 0}, "mean_difference": -0.433, "mean_absolute_difference_as_percent_of_the_mean_size": 2.3, "mean_absolute_difference_in_changes_between_members_as_percent_of_their_mean_size": 5.3}}}]}